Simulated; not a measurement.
{"formula": "LiCrSnCl6", "space_group": "P-31c", "property": "Bader charges", "method": {"name": "r²SCAN+U (U = 1 eV on Cr), with Bader's analysis of the density", "program": "our DFT code", "known_error": "In our tests on over 100 crystals, our DFT code's and VASP's mean charges of an element differed by 0.01 e in the median, and by about 0.3 e at most, in perchlorates, where our DFT code's match a calculation with all the electrons."}, "notes": ["A Bader charge is not an oxidation state: in a salt it's usually smaller, and in an alloy it also counts how the atoms share the space.", "Our own script averages the atoms' charges, and gives any maximum of the density on a bond between two like atoms of a non-metal or metalloid to those atoms.", "The values leave out spin–orbit coupling.", "The remaining notes are on the crystal's structure and ground state.", "In our tests on five chlorides and bromides, the gap in r²SCAN with a U was up to 1.5 eV too narrow.", "r²SCAN+U can choose the wrong magnetic order, or give one to a crystal that really has none."], "values": {"mean_charges_e": {"Li": 0.91, "Cr": 1.67, "Sn": 1.41, "Cl": -0.67}, "mean_basin_volumes_Å3": {"Li": 3.6, "Cr": 9.2, "Sn": 22.4, "Cl": 29.4}}, "structure": {"cell": {"a": 6.373, "c": 12.058}, "sites": [["Li", "2c", "1/3", "2/3", 0.25], ["Cr", "2d", "2/3", "1/3", 0.25], ["Sn", "2b", 0, 0, 0], ["Cl", "12i", 0.02, 0.3729, 0.6371]], "relaxed_in": "r²SCAN+U (U = 1 eV on Cr)", "starting_structure": "a calculated one from the Alexandria database"}, "ground_state": {"method": "r²SCAN+U", "program": "our DFT code", "energy_above_hull_meV_per_atom": 35, "magnetic_order": "antiferromagnetic"}, "run_times": {"this_property": ["Our DFT code, r²SCAN+U single point with Bader charges (36 atoms, 54 k-points, spin-polarised): 75 s on 16 vCPUs (Intel Xeon)."]}}